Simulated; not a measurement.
{"formula": "C6H12CuN2O4", "space_group": "P2_1/c", "property": "Bader charges", "method": {"name": "r²SCAN+rVV10, with Bader's analysis of the density", "program": "our DFT code", "known_error": "In our tests on over 100 crystals, our DFT code's and VASP's mean charges of an element differed by 0.01 e in the median, and by about 0.3 e at most, in perchlorates, where our DFT code's match a calculation with all the electrons."}, "notes": ["Sites are numbered by element in the order of the structure's list, and are given only where an element's atoms differ by 0.05 e or more.", "A Bader charge is not an oxidation state: in a salt it's usually smaller, and in an alloy it also counts how the atoms share the space.", "Our own script averages the atoms' charges, and gives any maximum of the density on a bond between two like atoms of a non-metal or metalloid to those atoms.", "The remaining notes are on the crystal's structure and ground state.", "r²SCAN binds monovalent Cu in oxides too weakly against divalent Cu and the metal, by about 0.1 eV for each Cu atom in our test against measurement. So it makes Cu₂O unstable against CuO and Cu, though the real one is stable.", "Without a U, the gap in r²SCAN+rVV10 of a compound with moments on an open d shell can be several times too narrow.", "r²SCAN+rVV10 can choose the wrong magnetic order, or give one to a crystal that really has none."], "caution": "The crystal's structure or ground state is in some doubt; see the notes after the results.", "structure": {"cell": {"a": 7.763, "b": 5.737, "c": 8.949, "beta": 90.22}, "sites": [["N", "4e", 0.1978, 0.154, 0.8978], ["H", "4e", 0.1437, 0.2369, 0.8076], ["H", "4e", 0.2187, 0.0335, 0.5175], ["H", "4e", 0.3439, 0.23, 0.0865], ["H", "4e", 0.3702, 0.6142, 0.4411], ["H", "4e", 0.3978, 0.0102, 0.7614], ["H", "4e", 0.4105, 0.1184, 0.4226], ["Cu", "2a", 0, 0, 0], ["C", "4e", 0.1848, 0.7334, 0.2857], ["C", "4e", 0.3022, 0.5422, 0.3442], ["C", "4e", 0.2993, 0.1806, 0.4862], ["O", "4e", 0.04, 0.751, 0.3537], ["O", "4e", 0.2326, 0.6368, 0.6834]], "relaxed_in": "r²SCAN+rVV10", "starting_structure": "a measured one from the Crystallography Open Database"}, "values": {"mean_charges_e": {"N": -1.11, "H": 0.12, "Cu": 1.16, "C": 0.78, "O": -1.25}, "charges_of_unlike_sites_e": {"H1": 0.45, "H2": 0.07, "H3": 0.04, "H4": 0.08, "H5": 0.04, "H6": 0.01, "C1": 1.73, "C2": 0.3, "C3": 0.31, "O1": -1.22, "O2": -1.28}, "mean_basin_volumes_Å3": {"N": 10.1, "H": 5.4, "Cu": 10.2, "C": 7.0, "O": 15.6}}, "ground_state": {"method": "r²SCAN+rVV10", "program": "our DFT code", "energy_above_hull_meV_per_atom": 153, "magnetic_order": "antiferromagnetic", "kind_of_order_is_decided_in_this_method": false}, "notes_on_the_results": {"notes": ["The remaining notes are on the crystal's structure and ground state.", "Its volume ends 6% smaller than in the measured structure from which it began. The calculation leaves out thermal and zero-point expansion.", "The magnetic order is undecided, since the lowest states are too close to rank with confidence.", "The gap depends on the order: in r²SCAN+rVV10 and on the same k-points, another state, with a net moment of 1.0 μB per formula unit, has a gap that is 0.07 eV narrower."]}, "run_times": {"this_property": ["Our DFT code, r²SCAN+rVV10 single point with Bader charges (50 atoms, 100 k-points, spin-polarised): 93 s on 16 vCPUs (AMD EPYC)."]}}